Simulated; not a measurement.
{"formula": "ZrTeS2", "space_group": "P2_1/m", "property": "band gap under pressure", "method": {"name": "r²SCAN+rVV10, from cells of slightly less and more volume with the shape and atoms relaxed, at 0 K", "program": "dft", "known_error": "In our tests of r²SCAN on nine mostly stiff crystals without moments, the gap's dE/d ln V was on average 1.0 eV from the measured one and its dE/dP 7 meV per GPa, though a soft crystal's error per GPa can be many times that."}, "notes": ["Its molecules, chains or layers are only weakly bound to one another, so the modulus, and any slope per GPa, is rough.", "The slopes leave out spin–orbit coupling, which can change them."], "caution": "The crystal's structure or ground state is in some doubt; see the notes after the results.", "structure": {"cell": {"a": 5.141, "b": 3.771, "c": 9.831, "beta": 101.83}, "sites": [["Zr", "2e", 0.1925, 0.25, 0.356], ["Te", "2e", 0.6502, 0.25, 0.8487], ["S", "2e", 0.0954, 0.25, 0.7888], ["S", "2e", 0.7281, 0.25, 0.4548]], "relaxed_in": "r²SCAN+rVV10", "starting_structure": "a calculated one from the Open Quantum Materials Database"}, "values": {"gap_slope_with_pressure_meV_per_GPa": -138, "gap_slope_with_log_volume_eV": 4.82, "least_direct_gap_slope_with_log_volume_eV": 2.85, "hydrostatic_bulk_modulus_GPa": 35.0}, "ground_state": {"method": "r²SCAN+rVV10", "program": "dft", "energy_above_hull_meV_per_atom": 68, "band_gap_eV": 0.15, "band_gap_with_spin_orbit_eV": 0.2, "magnetic_order": "none"}, "notes_on_the_results": {"notes": ["With 1% less and more volume (steps of 0.01 in ln V), and the shape and atoms relaxed, the pressure changes by +0.37 and −0.33 GPa, which is a bulk modulus of 35.0 GPa. Each 1% of volume changes a by 0.20%, b by 0.14% and c by 0.68%, and the angles too.", "The r²SCAN+rVV10 gap changes by −49 meV when squeezed and by +47 meV when stretched, so dE/d ln V is 4.82 eV and dE/dP is −137.6 meV per GPa.", "The least direct gap changes by −30 meV when squeezed and by +28 meV when stretched, so its dE/d ln V is 2.85 eV and its dE/dP is −81.5 meV per GPa.", "The remaining notes are on the crystal's structure and ground state.", "In r²SCAN+rVV10, a gap as narrow as this crystal's is often half the real one, or less."]}, "run_times": {"this_property": ["r²SCAN+rVV10 relaxation in a fixed cell, 7 runs (8 atoms, 216 k-points): from 6 s (1 step) to 16 s (6 steps) on 16 vCPUs (AMD EPYC), summing to 80 s.", "r²SCAN+rVV10 single point with band energies, 3 runs (8 atoms, 126 k-points, bands at 216 k-points): 6 to 13 s each on 16 vCPUs (AMD EPYC), summing to 26 s.", "Together these used 28 vCPU-minutes."]}}